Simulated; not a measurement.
{"formula": "CoPtAl2", "space_group": "Fm-3m", "property": "relaxed structure and formation energy", "method": {"name": "r²SCAN", "program": "dft", "known_error": "On magnetic metals in our tests, it missed measured formation enthalpies by 0.08 eV per atom and volumes by 2% on average. Its competing phases and elements may have used any of our builds. Put on one zero, their energies agreed within 0.13 meV per atom in nine of ten, but about one magnetic run in fifty ended in another state."}, "notes": ["A learned potential took the relaxation's first steps, and DFT finished it. No distortion of lower symmetry was looked for, except any that an order of spins or orbitals brings, so the crystal may be unstable against one.", "The values with spin–orbit coupling rest on a further run, with no atom moved and the spins started along c. All the others leave it out.", "The hull is built from a list of measured and predicted phases of these elements, in the same method. Most of those were relaxed by a learned potential and then loosely by DFT, which in a few left the potential's cell as it was.", "In our tests the cohesive energies of 22 transition metals missed by 0.4 eV per atom on average, and a compound carries its elements' errors in proportion.", "The states at the Fermi level are averaged over about 0.1 eV.", "The formation energy is relative to ferromagnetic fcc Co (lower in r²SCAN than its usual form), fcc Pt and fcc Al.", "r²SCAN puts the magnetic metals Cr, Fe and Co too low in energy beside many of their compounds, so one that has been made can seem unstable, most of all where that element is among its competing phases. In our tests, the formation energies of CoSb, Co₂P, Zr₂Co, HfCo₂, FeGe, FeSi and Cr₃Si lay about 0.1 to 0.2 eV per atom above measured ones, but those of Pt's alloys with Cr or Fe (CrPt₃, FePt, FePt₃ and Fe₃Pt) lay about as far below.", "r²SCAN can give a metal moments that are too large, or that the real one lacks, and can choose the wrong order."], "caution": "Some of these results are doubtful; see the notes after them.", "structure": {"cell": {"a": 5.952}, "sites": [["Co", "4a", 0, 0, 0], ["Pt", "4b", 0.5, 0.5, 0.5], ["Al", "8c", 0.25, 0.25, 0.25]], "relaxed_in": "r²SCAN", "before_relaxation": {"source": "a calculated one from the Alexandria database", "space_group": "Fm-3m", "cell": {"a": 5.97}, "sites": [["Co", "4a", 0, 0, 0], ["Pt", "4b", 0.5, 0.5, 0.5], ["Al", "8c", 0.25, 0.25, 0.25]]}}, "values": {"formation_energy_eV_per_atom": -0.83, "energy_above_hull_meV_per_atom": 0, "cohesive_energy_eV_per_atom": 5.23, "band_gap_eV": 0.0, "states_at_fermi_level_per_eV_per_atom": 0.2, "unenhanced_sommerfeld_coefficient_mJ_per_K2_per_mol_of_atoms": 0.47, "density_g_per_cm3": 9.7, "volume_Å3_per_atom": 13.18, "magnetic_order": "antiferromagnetic", "kind_of_order_is_decided_in_this_method": false, "net_moment_μB_per_formula_unit": 0.0, "formation_energy_with_spin_orbit_eV_per_atom": -0.824, "band_gap_with_spin_orbit_eV": 0.0, "states_at_fermi_level_with_spin_orbit_per_eV_per_atom": 0.2, "dimensions_of_bonding": 3, "is_polar": false, "nearest_neighbours_Å": {"Co–Al": 2.58, "Pt–Al": 2.58}, "neighbours": {"Co": "8 Al at 2.58 Å and 6 Pt at 2.98 Å", "Pt": "8 Al at 2.58 Å and 6 Co at 2.98 Å", "Al": "4 Pt at 2.58 Å, 4 Co at 2.58 Å and 6 Al at 2.98 Å"}, "lowest_mixture_of_other_formulas": [{"formula": "CoAl", "space_group": "Pm-3m", "share_of_atoms": 0.5, "formation_energy_eV_per_atom": -0.537, "structure_is_from": "the Materials Project"}, {"formula": "PtAl", "space_group": "P2_13", "share_of_atoms": 0.5, "formation_energy_eV_per_atom": -1.11, "structure_is_from": "the Materials Project"}], "energy_above_that_mixture_meV_per_atom": -7}, "notes_on_the_results": {"notes": ["Another structure of this formula, one built by analogy with a form of CoNiAl₂, in space group P4/mmm, lies 43 meV per atom above the crystal.", "The magnetic order is undecided, since the lowest states are too close to rank with confidence.", "In its magnetic order, a distortion strains the crystal by up to 0.6%, which is averaged out in the structure that is given."]}, "run_times": {"relaxation_and_ground_state": ["The learned potential PET-OMat, first guess at the structure, which DFT may not use (4 atoms): 7 s on 4 vCPUs (Intel Xeon).", "r²SCAN single point, 8 runs: from 4 s (4 atoms, 9×9×9 k-mesh, light settings) to 34 s (16 atoms, 216 k-points, spin-polarised, light settings) on 4 vCPUs (Intel Xeon), summing to 99 s.", "r²SCAN single point (8 atoms, 2,048 k-points, spin-polarised): 10 s on 16 vCPUs (Intel Xeon).", "r²SCAN relaxation (4 atoms, 9×9×9 k-mesh, spin-polarised, 4 steps): 8 s on 4 vCPUs (Intel Xeon).", "r²SCAN relaxation, 3 runs (spin-polarised): from 6 s (8 atoms, 392 k-points, 4 steps) to 17 s (16 atoms, 200 k-points, 5 steps) on 16 vCPUs (Intel Xeon), summing to 33 s.", "r²SCAN single point with band energies (8 atoms, 2,048 k-points, bands at 207 k-points, spin-polarised): 16 s on 16 vCPUs (Intel Xeon).", "r²SCAN single point with density of states (8 atoms, 245 k-points, 1,960-point k-mesh for the density of states, spin-polarised): 7 s on 16 vCPUs (Intel Xeon).", "r²SCAN+SOC single point with density of states (8 atoms, 245 k-points, 1,960-point k-mesh for the density of states): 30 s on 16 vCPUs (Intel Xeon).", "Together these used 33 vCPU-minutes."]}}